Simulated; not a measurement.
{"formula": "HfFeB4", "space_group": "Cmmm", "property": "orbital make-up of the electronic states", "method": {"name": "r²SCAN, with Löwdin's projections of the states", "program": "our DFT code", "known_error": "In our tests on 61 crystals, our DFT code and VASP agreed within 0.05 eV on a centre and 1 point on a share nine times in ten, but another choice of orbitals often changes a share by 10 to 60% of itself, and typically moves a centre by 0.1 eV, or by 0.3 for an early metal's d and 0.7 for a metal's p."}, "notes": ["Our DFT code projects the states on free atoms' orbitals, made orthogonal by Löwdin's method, and our own script averages over energy, so counts and shares are approximate.", "A shell's centre is the mean energy of the middle 80% of its filled states, over all its element's atoms, and its marks are the means around their 10% and 90% points. Its count includes its share of the bonds, so a formally empty shell has one too.", "Energies are from the Fermi level, and states are counted down to −12 eV, or −17 for Hf 5d and B 2p. A shell may have gaps between its marks, so its centre is a mean and needn't be a level. Weight in a distant band can pull a mark far out, and the centre too.", "Densities of states are of both spins, and are converged to about 5%, except beside narrow peaks and in dips. Those at the Fermi level are averaged over about 0.1 eV, so beside a steep edge they take in its tail.", "The rest of the states lies in shells that aren't named, such as most elements' outer s, or in no orbital, as between the atoms. Most metals' empty p shells aren't projected on, so their neighbours' counts and shares take in part of that weight.", "These states are calculated without spin–orbit coupling, which would split Hf 5d.", "The remaining notes are on the crystal's structure and ground state.", "r²SCAN puts the magnetic metals Cr, Fe and Co too low in energy beside many of their compounds, so one that has been made can seem unstable, most of all where that element is among its competing phases.", "r²SCAN can give a metal moments that are too large, or that the real one lacks, and can choose the wrong order."], "structure": {"cell": {"a": 7.072, "b": 9.02, "c": 3.241}, "sites": [["Hf", "4i", 0, 0.1984, 0], ["Fe", "4g", 0.3203, 0, 0], ["B", "4h", 0.1217, 0, 0.5], ["B", "4j", 0, 0.4068, 0.5], ["B", "8q", 0.2239, 0.3419, 0.5]], "relaxed_in": "r²SCAN", "starting_structure": "a calculated one, made by putting other elements into a structure from the Materials Project or the Crystallography Open Database and relaxing it with the learned potential PET-OMat"}, "values": {"filled_shells": {"Hf 5d": {"electrons_per_atom": 2.9, "centre_eV": -4.71, "lower_mark_eV": -10.4, "upper_mark_eV": -1.3}, "Fe 3d": {"electrons_per_atom": 6.8, "centre_eV": -2.56, "lower_mark_eV": -5.6, "upper_mark_eV": -0.6}, "B 2p": {"electrons_per_atom": 2.6, "centre_eV": -5.72, "lower_mark_eV": -10.8, "upper_mark_eV": -2.3}}, "states_at_the_fermi_level_per_eV_per_atom": 0.22, "mean_states_per_eV_per_atom_in_ranges_from_the_fermi_level": {"−1.5 to 0 eV": 0.34, "−0.3 to 0 eV": 0.25, "0 to 0.3 eV": 0.26, "0 to 1.5 eV": 0.3}, "shares_at_the_fermi_level_percent": {"Fe 3d": 58, "B 2p": 22, "Hf 5d": 17, "the rest": 3}, "states_at_the_fermi_level_per_eV_per_atom_of_its_element": {"Hf 5d": 0.23, "Fe 3d": 0.77, "B 2p": 0.074}}, "ground_state": {"method": "r²SCAN", "program": "our DFT code", "energy_above_hull_meV_per_atom": 15, "magnetic_order": "antiferromagnetic"}, "notes_on_the_results": {"notes": ["Within 1.5 eV of the Fermi level the density of states, per eV and atom and averaged over about 0.1 eV, is highest (0.56) at −1.25 eV. It stays above half of that from −1.83 to −0.78 eV, which reaches beyond those 1.5 eV. Within 1.5 eV of the Fermi level it is lowest (0.22) at −0.05 eV."]}, "run_times": {"this_property": ["Our DFT code, r²SCAN single point with density of states (24 atoms, 7×7×7 k-mesh, 12×12×12 k-mesh for the density of states, spin-polarised): 2.4 min on 16 vCPUs (AMD EPYC)."]}}